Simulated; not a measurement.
{"pair": "Br–Sr", "atomic_numbers": [35, 38], "series": ["Short-range repulsion between Br and another atom", "Short-range repulsion between Sr and another atom"], "about": "The energy of two neutral atoms as they're pushed together, over that of the separate atoms in the same method. It sets how an ion scatters and slows in plasma etching, sputtering and implantation. Each value is that of the lowest electronic state found with the nuclei at rest. A real collision can be too fast to stay in that state, and can eject electrons, and in a solid the neighbours change the last few eV.", "method": "All-electron calculations in PySCF, spin-unrestricted, with scalar relativity (spin-free X2C), Gaussian nuclei, density fitting and no spin–orbit coupling. The basis is Dyall's uncontracted all-electron triple-zeta one, to which we added even-tempered diffuse functions, and d and f functions in its gaps. It has no counterpoise correction. Of the functionals, r²SCAN is the main one, and only ωB97M-V has a term for dispersion.", "search": "At each distance r²SCAN searched the spins and the numbers of filled σ, π, δ and φ orbitals, in the like double-zeta basis, with real orbitals and the symmetry C2v. It moved one electron at a time, tried the neighbouring distances' configurations and orbitals, and tried opposite spins on the two atoms. The other methods ranked up to twelve of its configurations within 2 eV of its lowest, in that basis. Its own lowest few and each of theirs were then run in the triple-zeta basis, where each method gives its lowest. They all start from r²SCAN's orbitals, so they can miss a state that it puts higher or lacks, as where Hartree–Fock would part the two spins further, or slide into another of the same symmetry. No solution's stability was tested, so one may be a saddle point, and too high. For each free atom, up to eight within 2 eV were run in every method. A d-block atom was also run from every high-spin filling of its s and d orbitals, and of their hybrids. Under about 100 eV, Hartree–Fock then made a like search of its own for the pair, and gives the lower of its two results. MP2 and CCSD(T) weren't run on that search's states.", "correlated_methods": "CCSD(T) is unrestricted MP2 in the triple-zeta basis, plus the difference between CCSD(T) and MP2 in the double-zeta one, without its highest empty orbitals. For the pair it's the lowest over the configurations that are lowest in r²SCAN, ωB97M-V or MP2. A run with an amplitude over 0.6 has broken down, and isn't counted, for the pair or for an atom. CCSD(T) also needs the same Hartree–Fock determinant in both bases. So under 100 eV it isn't given where a jump in the difference between their MP2 correlation energies suggests otherwise, as at about 0.2% of points. MP2 and CCSD(T) correlate the outer 27 of the 73 electrons, and are given only at distances where a gap still lies between those and the rest. In MP2 tests of four heavy pairs that freeze shallow shells, that raised the repulsion by up to 4% at 20 to 110 eV, and by up to 16% at a few eV.", "formulas": "ZBL, Kr–C and Molière aren't calculations of this pair. They're the general screened Coulomb formulas that simulators of sputtering and implantation use, with the last two on Firsov's screening length, as in SDTrimSP's manual (Mutzke et al., report IPP 2019-02).", "numerical_checks": "A sample of 89 pairs was searched again, about twice as widely. Atoms with open d shells are the hardest to search, and there is one such atom in 39 of those pairs, and two in 14. Of the sample's 1845 distances, the second search was over 0.05 eV lower at 5 (at worst by 0.08 eV, for Mg–La at 2.2 Å, or 4% of its energy of 2.11 eV), and the first at 4 (at worst by 0.12 eV, for Br–Zr at 2 Å, or 7.1% of its energy of -1.67 eV). At 24 test geometries of 12 pairs, a much finer grid, exact integrals on the same density, and dropping fewer nearly dependent functions each moved r²SCAN's repulsion by at most 0.004 eV, and at most 0.7%.", "lab_check": "This sort of pair hasn't been checked against measurements, which we have only for pairs of noble gases. Pairs of noble gases missed our check against 26 curves of 14 pairs, which were fitted to the scattering of fast beams between 1954 and 1974, and mostly come from one review (Leonas, Sov. Phys. Usp. 15, 266 (1973)). At the middles of those curves, from 0.4 to 78 eV, r²SCAN's closest approach is off by a mean 5.4% (the mark was 5%, the signed mean is +3.7% and the worst 13%), CCSD(T)'s by 5.4% and the ZBL formula's by 9.7%. In its changes between pairs, of a mean 0.61 Å, r²SCAN is off by 21% (the mark was a third), with the right sign in 219 of the 222 over 0.1 Å.", "free_atoms_in_r²SCAN": {"Br": {"spin": 1, "highest_filled_level_eV": -7.75}, "Sr": {"spin": 0, "highest_filled_level_eV": -3.58}}, "energies_eV": [{"distance_Å": 0.3, "r²SCAN": 8475.6, "LDA": 8455.0, "PBE0": 8470.5, "ωB97M-V": 8476.3, "Hartree–Fock": 8484.5, "ZBL": 8554.3, "Kr–C": 8342.8, "Molière": 8741.0}, {"distance_Å": 0.35, "r²SCAN": 5730.9, "LDA": 5712.7, "PBE0": 5728.4, "ωB97M-V": 5733.2, "Hartree–Fock": 5747.7, "MP2": 5739.2, "CCSD(T)": 5741.7, "ZBL": 5759.2, "Kr–C": 5629.0, "Molière": 6153.4}, {"distance_Å": 0.4, "r²SCAN": 3965.9, "LDA": 3951.4, "PBE0": 3963.2, "ωB97M-V": 3967.8, "Hartree–Fock": 3976.6, "MP2": 3972.5, "CCSD(T)": 3973.7, "ZBL": 4011.4, "Kr–C": 3919.2, "Molière": 4470.3}, {"distance_Å": 0.45, "r²SCAN": 2852.6, "LDA": 2840.7, "PBE0": 2850.6, "ωB97M-V": 2854.6, "Hartree–Fock": 2862.0, "MP2": 2858.4, "CCSD(T)": 2859.7, "ZBL": 2871.2, "Kr–C": 2798.7, "Molière": 3321.5}, {"distance_Å": 0.5, "r²SCAN": 2128.0, "LDA": 2117.8, "PBE0": 2127.0, "ωB97M-V": 2130.4, "Hartree–Fock": 2138.5, "MP2": 2134.7, "CCSD(T)": 2135.7, "ZBL": 2101.3, "Kr–C": 2041.0, "Molière": 2509.3}, {"distance_Å": 0.6, "r²SCAN": 1150.4, "LDA": 1143.7, "PBE0": 1149.9, "ωB97M-V": 1152.2, "Hartree–Fock": 1157.0, "MP2": 1153.2, "CCSD(T)": 1154.4, "ZBL": 1185.7, "Kr–C": 1141.8, "Molière": 1483.2}, {"distance_Å": 0.7, "r²SCAN": 661.6, "LDA": 656.7, "PBE0": 661.6, "ωB97M-V": 663.4, "Hartree–Fock": 667.4, "MP2": 663.4, "CCSD(T)": 664.6, "ZBL": 705.0, "Kr–C": 673.1, "Molière": 905.4}, {"distance_Å": 0.8, "r²SCAN": 410.9, "LDA": 406.9, "PBE0": 411.1, "ωB97M-V": 412.6, "Hartree–Fock": 416.7, "MP2": 412.3, "CCSD(T)": 413.5, "ZBL": 435.8, "Kr–C": 412.6, "Molière": 565.0}, {"distance_Å": 0.9, "r²SCAN": 269.1, "LDA": 265.6, "PBE0": 269.3, "ωB97M-V": 270.7, "Hartree–Fock": 274.9, "MP2": 270.4, "CCSD(T)": 271.6, "ZBL": 277.7, "Kr–C": 260.3, "Molière": 358.4}, {"distance_Å": 1.0, "r²SCAN": 180.7, "LDA": 177.7, "PBE0": 181.0, "ωB97M-V": 182.5, "Hartree–Fock": 186.1, "MP2": 182.0, "CCSD(T)": 183.1, "ZBL": 181.4, "Kr–C": 167.9, "Molière": 230.2}, {"distance_Å": 1.1, "r²SCAN": 122.5, "LDA": 119.9, "PBE0": 122.8, "ωB97M-V": 124.2, "Hartree–Fock": 127.6, "MP2": 123.7, "CCSD(T)": 124.7, "ZBL": 121.1, "Kr–C": 110.1, "Molière": 149.4}, {"distance_Å": 1.2, "r²SCAN": 83.99, "LDA": 81.85, "PBE0": 84.29, "ωB97M-V": 85.63, "Hartree–Fock": 88.72, "MP2": 85.1, "CCSD(T)": 86.03, "ZBL": 82.36, "Kr–C": 73.17, "Molière": 97.75}, {"distance_Å": 1.3, "r²SCAN": 58.67, "LDA": 56.65, "PBE0": 58.99, "ωB97M-V": 59.9, "Hartree–Fock": 62.84, "MP2": 59.41, "CCSD(T)": 60.12, "ZBL": 56.99, "Kr–C": 49.11, "Molière": 64.41}, {"distance_Å": 1.4, "r²SCAN": 40.9, "LDA": 38.82, "PBE0": 40.93, "ωB97M-V": 41.73, "Hartree–Fock": 44.72, "MP2": 41.26, "CCSD(T)": 41.91, "ZBL": 40.07, "Kr–C": 33.22, "Molière": 42.69}, {"distance_Å": 1.5, "r²SCAN": 28.19, "LDA": 26.52, "PBE0": 28.35, "ωB97M-V": 29.16, "Hartree–Fock": 31.94, "MP2": 28.74, "CCSD(T)": 29.43, "ZBL": 28.58, "Kr–C": 22.62, "Molière": 28.44}, {"distance_Å": 1.6, "r²SCAN": 18.76, "LDA": 17.34, "PBE0": 18.93, "ωB97M-V": 19.76, "Hartree–Fock": 22.11, "MP2": 19.28, "CCSD(T)": 19.93, "ZBL": 20.66, "Kr–C": 15.49, "Molière": 19.03}, {"distance_Å": 1.8, "r²SCAN": 7.064, "LDA": 6.054, "PBE0": 7.252, "ωB97M-V": 7.915, "Hartree–Fock": 9.613, "MP2": 7.569, "CCSD(T)": 8.071, "ZBL": 11.18, "Kr–C": 7.354, "Molière": 8.621}, {"distance_Å": 2.0, "r²SCAN": 0.946, "LDA": 0.264, "PBE0": 1.166, "ωB97M-V": 1.674, "Hartree–Fock": 2.853, "MP2": 1.41, "CCSD(T)": 1.797, "ZBL": 6.291, "Kr–C": 3.54, "Molière": 3.953}, {"distance_Å": 2.2, "r²SCAN": -2.146, "LDA": -2.576, "PBE0": -1.894, "ωB97M-V": -1.503, "Hartree–Fock": -0.691, "MP2": -1.726, "CCSD(T)": -1.406, "ZBL": 3.653, "Kr–C": 1.722, "Molière": 1.831}, {"distance_Å": 2.4, "r²SCAN": -3.574, "LDA": -3.823, "PBE0": -3.3, "ωB97M-V": -2.985, "Hartree–Fock": -2.421, "MP2": -3.187, "CCSD(T)": -2.913, "ZBL": 2.173, "Kr–C": 0.845, "Molière": 0.855}], "closest_approach": {"about": "The turning point of a head-on collision with that energy in the centre-of-mass frame, by interpolating each method's energies.", "values": [{"energy_eV": 1, "distance_Å": {"r²SCAN": 1.997, "LDA": 1.965, "PBE0": 2.008, "ωB97M-V": 2.033, "Hartree–Fock": 2.087, "MP2": 2.02, "CCSD(T)": 2.039, "ZBL": 2.713, "Kr–C": 2.352, "Molière": 2.359}, "formulas'_errors_in_%_of_r²SCAN's_distance": {"ZBL": 35.8, "Kr–C": 17.8, "Molière": 18.1}, "of_the_methods_but_Hartree–Fock": {"spread_in_%_of_r²SCAN's_distance": 3.7, "against_ZBL": "all stop the atoms closer together"}}, {"energy_eV": 3, "distance_Å": {"r²SCAN": 1.917, "LDA": 1.888, "PBE0": 1.924, "ωB97M-V": 1.945, "Hartree–Fock": 1.994, "MP2": 1.934, "CCSD(T)": 1.95, "ZBL": 2.275, "Kr–C": 2.046, "Molière": 2.071}, "formulas'_errors_in_%_of_r²SCAN's_distance": {"ZBL": 18.7, "Kr–C": 6.7, "Molière": 8.1}, "of_the_methods_but_Hartree–Fock": {"spread_in_%_of_r²SCAN's_distance": 3.2, "against_ZBL": "all stop the atoms closer together"}}, {"energy_eV": 10, "distance_Å": {"r²SCAN": 1.736, "LDA": 1.714, "PBE0": 1.74, "ωB97M-V": 1.754, "Hartree–Fock": 1.792, "MP2": 1.746, "CCSD(T)": 1.757, "ZBL": 1.838, "Kr–C": 1.717, "Molière": 1.762}, "formulas'_errors_in_%_of_r²SCAN's_distance": {"ZBL": 5.9, "Kr–C": -1.1, "Molière": 1.5}, "of_the_methods_but_Hartree–Fock": {"spread_in_%_of_r²SCAN's_distance": 2.5, "against_ZBL": "all stop the atoms closer together"}}, {"energy_eV": 30, "distance_Å": {"r²SCAN": 1.484, "LDA": 1.468, "PBE0": 1.485, "ωB97M-V": 1.492, "Hartree–Fock": 1.518, "MP2": 1.489, "CCSD(T)": 1.495, "ZBL": 1.485, "Kr–C": 1.426, "Molière": 1.487}, "formulas'_errors_in_%_of_r²SCAN's_distance": {"ZBL": 0.1, "Kr–C": -3.9, "Molière": 0.2}, "of_the_methods_but_Hartree–Fock": {"spread_in_%_of_r²SCAN's_distance": 1.8, "against_ZBL": "they disagree on the sign"}}, {"energy_eV": 100, "distance_Å": {"r²SCAN": 1.153, "LDA": 1.147, "PBE0": 1.154, "ωB97M-V": 1.158, "Hartree–Fock": 1.167, "MP2": 1.156, "CCSD(T)": 1.159, "ZBL": 1.149, "Kr–C": 1.123, "Molière": 1.195}, "formulas'_errors_in_%_of_r²SCAN's_distance": {"ZBL": -0.4, "Kr–C": -2.6, "Molière": 3.6}, "of_the_methods_but_Hartree–Fock": {"spread_in_%_of_r²SCAN's_distance": 1.0, "against_ZBL": "they disagree on the sign"}}, {"energy_eV": 300, "distance_Å": {"r²SCAN": 0.874, "LDA": 0.871, "PBE0": 0.874, "ωB97M-V": 0.875, "Hartree–Fock": 0.878, "MP2": 0.875, "CCSD(T)": 0.876, "ZBL": 0.882, "Kr–C": 0.869, "Molière": 0.94}, "formulas'_errors_in_%_of_r²SCAN's_distance": {"ZBL": 1.0, "Kr–C": -0.6, "Molière": 7.6}, "of_the_methods_but_Hartree–Fock": {"spread_in_%_of_r²SCAN's_distance": 0.6, "against_ZBL": "all stop the atoms closer together"}}, {"energy_eV": 1000, "distance_Å": {"r²SCAN": 0.624, "LDA": 0.623, "PBE0": 0.624, "ωB97M-V": 0.625, "Hartree–Fock": 0.625, "MP2": 0.625, "CCSD(T)": 0.625, "ZBL": 0.632, "Kr–C": 0.624, "Molière": 0.679}, "formulas'_errors_in_%_of_r²SCAN's_distance": {"ZBL": 1.2, "Kr–C": 0.0, "Molière": 8.8}, "of_the_methods_but_Hartree–Fock": {"spread_in_%_of_r²SCAN's_distance": 0.3, "against_ZBL": "all stop the atoms closer together"}}, {"energy_eV": 3000, "distance_Å": {"r²SCAN": 0.442, "LDA": 0.4413, "PBE0": 0.4418, "ωB97M-V": 0.4421, "Hartree–Fock": 0.4425, "MP2": 0.4423, "CCSD(T)": 0.4423, "ZBL": 0.4432, "Kr–C": 0.4394, "Molière": 0.4679}, "formulas'_errors_in_%_of_r²SCAN's_distance": {"ZBL": 0.3, "Kr–C": -0.6, "Molière": 5.9}, "of_the_methods_but_Hartree–Fock": {"spread_in_%_of_r²SCAN's_distance": 0.2, "against_ZBL": "all stop the atoms closer together"}}]}, "momentum_transfer_cross_section": {"about": "The classical scattering integral of 1 − cos θ over the impact area, at that energy in the centre-of-mass frame, by our own quadrature. A calculated curve counts only where it's positive, so the pair's attraction is left out. The nuclear stopping is the energy that the moving atom loses to one at rest, integrated over the impact area, and so is that area times half its loss in a head-on collision. It's for the elements' mean masses, and leaves out electronic stopping.", "values": [{"energy_eV": 100, "area_Å²": {"r²SCAN": 4.99, "LDA": 4.92, "PBE0": 4.99, "ωB97M-V": 5.03, "Hartree–Fock": 5.13, "MP2": 5.01, "CCSD(T)": 5.03, "ZBL": 4.84, "Kr–C": 4.6, "Molière": 5.12}, "formulas'_errors_in_%_of_r²SCAN's_area": {"ZBL": -2.9, "Kr–C": -7.9, "Molière": 2.7}, "nuclear_stopping": {"Br on Sr": {"energy_in_the_laboratory_eV": 191, "eV_Å²": {"r²SCAN": 476.0, "ZBL": 462.0}}, "Sr on Br": {"energy_in_the_laboratory_eV": 210, "eV_Å²": {"r²SCAN": 522.0, "ZBL": 506.0}}}}, {"energy_eV": 300, "area_Å²": {"r²SCAN": 2.94, "LDA": 2.92, "PBE0": 2.94, "ωB97M-V": 2.96, "Hartree–Fock": 2.99, "MP2": 2.95, "CCSD(T)": 2.96, "ZBL": 2.93, "Kr–C": 2.83, "Molière": 3.28}, "formulas'_errors_in_%_of_r²SCAN's_area": {"ZBL": -0.5, "Kr–C": -3.7, "Molière": 11.3}, "nuclear_stopping": {"Br on Sr": {"energy_in_the_laboratory_eV": 574, "eV_Å²": {"r²SCAN": 842.0, "ZBL": 838.0}}, "Sr on Br": {"energy_in_the_laboratory_eV": 629, "eV_Å²": {"r²SCAN": 924.0, "ZBL": 919.0}}}}, {"energy_eV": 1000, "area_Å²": {"r²SCAN": 1.51, "LDA": 1.51, "PBE0": 1.51, "ωB97M-V": 1.52, "Hartree–Fock": 1.52, "MP2": 1.52, "CCSD(T)": 1.52, "ZBL": 1.56, "Kr–C": 1.52, "Molière": 1.8}, "formulas'_errors_in_%_of_r²SCAN's_area": {"ZBL": 3.0, "Kr–C": 0.4, "Molière": 19.2}, "nuclear_stopping": {"Br on Sr": {"energy_in_the_laboratory_eV": 1912, "eV_Å²": {"r²SCAN": 1440.0, "ZBL": 1490.0}}, "Sr on Br": {"energy_in_the_laboratory_eV": 2097, "eV_Å²": {"r²SCAN": 1580.0, "ZBL": 1630.0}}}}, {"energy_eV": 3000, "area_Å²": {"r²SCAN": 0.799, "LDA": 0.796, "PBE0": 0.798, "ωB97M-V": 0.799, "Hartree–Fock": 0.801, "MP2": 0.8, "CCSD(T)": 0.8, "ZBL": 0.802, "Kr–C": 0.787, "Molière": 0.917}, "formulas'_errors_in_%_of_r²SCAN's_area": {"ZBL": 0.4, "Kr–C": -1.5, "Molière": 14.8}, "nuclear_stopping": {"Br on Sr": {"energy_in_the_laboratory_eV": 5736, "eV_Å²": {"r²SCAN": 2290.0, "ZBL": 2300.0}}, "Sr on Br": {"energy_in_the_laboratory_eV": 6290, "eV_Å²": {"r²SCAN": 2510.0, "ZBL": 2520.0}}}}]}, "electronic_states": {"about": "In r²SCAN. The screening is the energy as a share of the bare nuclei's repulsion. The spin is the excess of electrons with one spin over those with the other, or 2S. Where S² is well over S(S + 1), the determinant mixes several spin states, and its spin needn't be the true ground state's. Other methods' spins are given where their lowest configuration's differs. A dipole is positive if the second atom's end is. The next configuration's energy is over the lowest's, and is given only where one that was run lies within 1 eV. It has to differ in its numbers of σ, π, δ or φ electrons, or of doubly filled orbitals.", "values": [{"distance_Å": 0.3, "screening": 0.133, "electrons": "29 σ, 32 π, 12 δ", "spin": 1, "S²": 0.76, "highest_filled_level_eV": -3.35, "dipole_D": -1.16, "starts_tried": 6}, {"distance_Å": 0.35, "screening": 0.105, "electrons": "28 σ, 33 π, 12 δ", "spin": 1, "S²": 0.83, "highest_filled_level_eV": -3.76, "dipole_D": -1.85, "spin_in_other_methods": {"Hartree–Fock": 3}, "next_configuration_eV": 0.78, "starts_tried": 18}, {"distance_Å": 0.4, "screening": 0.0828, "electrons": "28 σ, 33 π, 12 δ", "spin": 1, "S²": 0.75, "highest_filled_level_eV": -3.26, "dipole_D": 0.73, "starts_tried": 9}, {"distance_Å": 0.45, "screening": 0.067, "electrons": "28 σ, 33 π, 12 δ", "spin": 1, "S²": 0.75, "highest_filled_level_eV": -2.94, "dipole_D": 0.57, "next_configuration_eV": 0.67, "starts_tried": 7}, {"distance_Å": 0.5, "screening": 0.0556, "electrons": "29 σ, 32 π, 12 δ", "spin": 1, "S²": 0.75, "highest_filled_level_eV": -2.8, "dipole_D": -0.82, "next_configuration_eV": 0.98, "starts_tried": 8}, {"distance_Å": 0.6, "screening": 0.036, "electrons": "30 σ, 32 π, 11 δ", "spin": 1, "S²": 0.75, "highest_filled_level_eV": -4.17, "dipole_D": 1.38, "starts_tried": 17}, {"distance_Å": 0.7, "screening": 0.0242, "electrons": "30 σ, 32 π, 11 δ", "spin": 1, "S²": 0.75, "highest_filled_level_eV": -3.39, "dipole_D": 1.44, "starts_tried": 15}, {"distance_Å": 0.8, "screening": 0.0172, "electrons": "30 σ, 32 π, 11 δ", "spin": 1, "S²": 0.75, "highest_filled_level_eV": -2.79, "dipole_D": 1.49, "starts_tried": 14}, {"distance_Å": 0.9, "screening": 0.0126, "electrons": "30 σ, 32 π, 11 δ", "spin": 1, "S²": 0.75, "highest_filled_level_eV": -2.22, "dipole_D": 1.44, "spin_in_other_methods": {"Hartree–Fock": 3}, "next_configuration_eV": 0.39, "starts_tried": 16}, {"distance_Å": 1.0, "screening": 0.00943, "electrons": "31 σ, 32 π, 10 δ", "spin": 3, "S²": 3.75, "highest_filled_level_eV": -3.07, "dipole_D": -0.09, "next_configuration_eV": 0.51, "starts_tried": 17}, {"distance_Å": 1.1, "screening": 0.00703, "electrons": "31 σ, 32 π, 10 δ", "spin": 3, "S²": 3.75, "highest_filled_level_eV": -3.18, "dipole_D": 0.25, "starts_tried": 17}, {"distance_Å": 1.2, "screening": 0.00526, "electrons": "31 σ, 32 π, 10 δ", "spin": 3, "S²": 3.75, "highest_filled_level_eV": -2.5, "dipole_D": 0.46, "next_configuration_eV": 0.6, "starts_tried": 17}, {"distance_Å": 1.3, "screening": 0.00398, "electrons": "32 σ, 32 π, 9 δ", "spin": 3, "S²": 3.75, "highest_filled_level_eV": -2.59, "dipole_D": -1.75, "spin_in_other_methods": {"LDA": 1, "PBE0": 1, "ωB97M-V": 1, "MP2": 1, "CCSD(T)": 1}, "next_configuration_eV": 0.15, "starts_tried": 20}, {"distance_Å": 1.4, "screening": 0.00299, "electrons": "33 σ, 32 π, 8 δ", "spin": 1, "S²": 0.76, "highest_filled_level_eV": -3.33, "dipole_D": -0.64, "next_configuration_eV": 0.13, "starts_tried": 17}, {"distance_Å": 1.5, "screening": 0.00221, "electrons": "33 σ, 32 π, 8 δ", "spin": 1, "S²": 0.75, "highest_filled_level_eV": -3.08, "dipole_D": 0.31, "starts_tried": 14}, {"distance_Å": 1.6, "screening": 0.00157, "electrons": "33 σ, 32 π, 8 δ", "spin": 1, "S²": 0.75, "highest_filled_level_eV": -3.17, "dipole_D": 1.18, "starts_tried": 14}, {"distance_Å": 1.8, "screening": 0.000664, "electrons": "33 σ, 32 π, 8 δ", "spin": 1, "S²": 0.75, "highest_filled_level_eV": -3.01, "dipole_D": 2.09, "starts_tried": 8}, {"distance_Å": 2.0, "screening": 9.87e-05, "electrons": "33 σ, 32 π, 8 δ", "spin": 1, "S²": 0.75, "highest_filled_level_eV": -3.08, "dipole_D": 2.39, "starts_tried": 8}, {"distance_Å": 2.2, "screening": -0.000247, "electrons": "33 σ, 32 π, 8 δ", "spin": 1, "S²": 0.75, "highest_filled_level_eV": -3.23, "dipole_D": 2.75, "starts_tried": 8}, {"distance_Å": 2.4, "screening": -0.000448, "electrons": "33 σ, 32 π, 8 δ", "spin": 1, "S²": 0.75, "highest_filled_level_eV": -3.41, "dipole_D": 3.38, "starts_tried": 8}]}, "convergence_with_the_basis": [{"distance_Å": 0.45, "r²SCAN_eV": {"double_zeta": 2876.4, "triple_zeta": 2852.6, "quadruple_zeta": 2850.8}, "triple_over_quadruple_in_%": 0.1}, {"distance_Å": 0.9, "r²SCAN_eV": {"double_zeta": 270.8, "triple_zeta": 269.1, "quadruple_zeta": 268.2}, "triple_over_quadruple_in_%": 0.3}, {"distance_Å": 1.5, "r²SCAN_eV": {"double_zeta": 28.42, "triple_zeta": 28.19, "quadruple_zeta": 28.11}, "triple_over_quadruple_in_%": 0.3}, {"distance_Å": 1.8, "r²SCAN_eV": {"double_zeta": 7.12, "triple_zeta": 7.064, "quadruple_zeta": 7.029}, "triple_over_quadruple_in_%": 0.5}], "against_VASP": {"about": "How close VASP's PAW files can come. These are other runs than those above: r²SCAN without spin and with Fermi smearing of 0.3 eV, for the pair and its atoms, so that both codes treat spin and occupations alike. The values are free energies. VASP had its PBE-made files, a cubic box of 11 Å and the stated cutoff. Its error is against PySCF with all electrons, and includes those of its frozen cores, its overlapping spheres, its cutoff and its box, and that of PySCF's basis. The box's reached 3.5% in tests with Cs, at 3 eV. VASP's error is given as a percentage only where the all-electron repulsion is over 3 eV. A null is a run that didn't converge or finish, as VASP's may not where its spheres overlap far.", "values": [{"distance_Å": 1.0, "all_electrons_eV": 181.2, "VASP_eV": {"Br and Sr_sv at 400 eV": 149.4, "Br_GW and Sr_sv_GW at 900 eV": 172.8}, "error_in_%": {"Br and Sr_sv at 400 eV": -17.5, "Br_GW and Sr_sv_GW at 900 eV": -4.6}}, {"distance_Å": 1.1, "all_electrons_eV": 123.3, "VASP_eV": {"Br and Sr_sv at 400 eV": 106.3, "Br_GW and Sr_sv_GW at 900 eV": 120.8}, "error_in_%": {"Br and Sr_sv at 400 eV": -13.9, "Br_GW and Sr_sv_GW at 900 eV": -2.1}}, {"distance_Å": 1.2, "all_electrons_eV": 84.65, "VASP_eV": {"Br and Sr_sv at 400 eV": 76.33, "Br_GW and Sr_sv_GW at 900 eV": 84.28}, "error_in_%": {"Br and Sr_sv at 400 eV": -9.8, "Br_GW and Sr_sv_GW at 900 eV": -0.4}}, {"distance_Å": 1.3, "all_electrons_eV": 58.85, "VASP_eV": {"Br and Sr_sv at 400 eV": 55.41, "Br_GW and Sr_sv_GW at 900 eV": 59.14}, "error_in_%": {"Br and Sr_sv at 400 eV": -5.8, "Br_GW and Sr_sv_GW at 900 eV": 0.5}}, {"distance_Å": 1.4, "all_electrons_eV": 41.09, "VASP_eV": {"Br and Sr_sv at 400 eV": 40.22, "Br_GW and Sr_sv_GW at 900 eV": 41.58}, "error_in_%": {"Br and Sr_sv at 400 eV": -2.1, "Br_GW and Sr_sv_GW at 900 eV": 1.2}}, {"distance_Å": 1.5, "all_electrons_eV": 28.34, "VASP_eV": {"Br and Sr_sv at 400 eV": 28.58, "Br_GW and Sr_sv_GW at 900 eV": 28.76}, "error_in_%": {"Br and Sr_sv at 400 eV": 0.9, "Br_GW and Sr_sv_GW at 900 eV": 1.5}}, {"distance_Å": 1.6, "all_electrons_eV": 19.01, "VASP_eV": {"Br and Sr_sv at 400 eV": 19.55, "Br_GW and Sr_sv_GW at 900 eV": 19.25}, "error_in_%": {"Br and Sr_sv at 400 eV": 2.8, "Br_GW and Sr_sv_GW at 900 eV": 1.2}}, {"distance_Å": 1.8, "all_electrons_eV": 7.314, "VASP_eV": {"Br and Sr_sv at 400 eV": 7.664, "Br_GW and Sr_sv_GW at 900 eV": 7.32}, "error_in_%": {"Br and Sr_sv at 400 eV": 4.8, "Br_GW and Sr_sv_GW at 900 eV": 0.1}}, {"distance_Å": 2.0, "all_electrons_eV": 1.193, "VASP_eV": {"Br and Sr_sv at 400 eV": 1.342, "Br_GW and Sr_sv_GW at 900 eV": 1.171}}, {"distance_Å": 2.2, "all_electrons_eV": -1.891, "VASP_eV": {"Br and Sr_sv at 400 eV": -1.831, "Br_GW and Sr_sv_GW at 900 eV": -1.906}}]}, "run_times": ["a free atom's levels in PySCF, in r²SCAN and then Hartree–Fock, to choose its frozen core, 2 runs (1 atoms): 3 to 5 s each on 16 vCPUs (AMD EPYC).", "all-electron runs of a free atom in PySCF: a search of its configurations in r²SCAN, and then LDA, PBE0, ωB97M-V, Hartree–Fock, MP2 and CCSD(T), 2 runs (1 atoms): 13 to 34 s each on 16 vCPUs (AMD EPYC).", "all-electron runs of the pair at each distance in PySCF: a search of its configurations in r²SCAN, and then LDA, PBE0, ωB97M-V, Hartree–Fock, MP2 and CCSD(T) (2 atoms): 2,627 s on 32 vCPUs (AMD EPYC).", "a search of the pair's configurations, in all-electron Hartree–Fock in PySCF (2 atoms): 1,602 s on 16 vCPUs (AMD EPYC).", "all-electron r²SCAN single points without spin in PySCF, of the pair and its atoms (2 atoms): 156 s on 16 vCPUs (Intel Xeon)."]}